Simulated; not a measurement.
{"formula": "BaPtAl", "space_group": "P4/nmm", "property": "optical response and colour of a metal", "method": {"name": "r²SCAN+rVV10", "program": "dft", "known_error": "In our tests on 21 metals, its reflectance near 633 nm missed the measured one by 4 percentage points in the median, but by 19 to 28 in copper, TiN and AuAl₂, and in an earlier test by 38 in VN."}, "notes": ["The spectrum is that of independent particles, without local fields or spin–orbit coupling. The free electrons' damping isn't calculated, but taken as 0.1 eV. The transitions between bands are smeared by 0.1 eV, and their lifetimes, which would smooth peaks and dips, are left out.", "A reflectance is a flat surface's at normal incidence, and the colour is that of its mirror reflection in daylight. They and ε are means over polarisations. The film is free-standing and has that mean ε, and the sunlight is AM1.5G. The sphere is far smaller than the wavelength, and a value for a range is a mean over photon energy. The dip is the lowest clear local minimum from 390 to 750 nm, and its place is only rough.", "The lowest plasmon is taken as the first energy at which ε₁ rises through zero with an ε₂ under 2, or under 5 if that zero is sharp. The strongest peak of energy loss can lie far higher."], "caution": "The crystal's structure or ground state is in some doubt; see the notes after the results.", "structure": {"origin_choice": 2, "cell": {"a": 4.27, "c": 8.631}, "sites": [["Ba", "2c", 0.25, 0.25, 0.3271], ["Pt", "2c", 0.25, 0.25, 0.8429], ["Al", "2a", 0.75, 0.25, 0]], "relaxed_in": "r²SCAN+rVV10", "starting_structure": "a calculated one from the Open Quantum Materials Database"}, "values": {"unscreened_plasma_energy_of_free_electrons_eV": 4.43, "least_unscreened_plasma_energy_over_polarisations_eV": 1.92, "polarisation_of_plasmon_and_onset": "across c", "lowest_plasmon_eV": 7.6, "interband_onset_eV": null, "reflectance_percent": {"450 nm": 44, "550 nm": 60, "633 nm": 66, "650 nm": 66}, "permittivity_at_633_nm": {"ε1": -8.0, "ε2": 17}, "dip_in_reflectance": {"wavelength_nm": 410, "reflectance_percent": 41}, "interband_ε2": {"0.5 eV": 33, "0.75 eV": 28, "1 eV": 21, "1.25 eV": 19, "1.5 eV": 18, "2 eV": 16, "3 eV": 7.9, "5 eV": 4.8}, "plasmonic_quality_−ε1/ε2_at_633_nm": 0.47, "colour_CIELAB": {"L*": 82, "a*": -1, "b*": 15, "C*": 15}, "sunlight_absorbed_by_an_opaque_piece_percent": 39, "daylight_through_a_10_nm_film_percent": 34, "width_of_hyperbolic_range_eV": 0.07, "absorption_of_a_small_sphere_in_water_um2_per_um3": {"400 to 700 nm": 27, "700 to 1350 nm": 4.7}, "mean_interband_ε2_from_800_to_2500_nm": 23}, "ground_state": {"method": "r²SCAN+rVV10", "program": "dft", "energy_above_hull_meV_per_atom": 24, "magnetic_order": "none"}, "notes_on_the_results": {"notes": ["The free electrons' plasma energy is 4.43 eV (5.3 across c and 1.9 along c). The plasmon is given for light polarised across c, where the crystal conducts best. With the transitions between bands, the lowest plasmon lies at 7.60 eV, where that polarisation's ε₁ rises through zero and ε₂, with the free electrons' part, is 1.9. By axis, the lowest plasmons are: 7.60 eV across c and none under 8 eV (a zero at 0.44 eV is too damped) along c.", "For light polarised across c, the ε₂ of the transitions between bands is already over 1 at 0.3 eV, the lowest energy that is looked at, so no onset is given. A clear window, in which it stays under 1 just above the plasmon, is looked for only where the plasmon lies under 5 eV.", "At 633 nm, depending on the polarisation, it reflects 68% across c and 62% along c, a contrast of 6 points.", "The absorption of a small sphere of it in water has no strong, clear peak between 0.5 and 5 eV, but rises to 91 μm² per μm³ by 5 eV. The sphere's plasmon needs ε₁ near −3.5 and a small ε₂.", "From 0.81 eV to 0.88 eV the crystal is hyperbolic: ε₁ is negative for one polarisation and positive for another, and in both larger in size than ε₂. The loss matters least at 0.82 eV, where ε is −38 + 36i across c and 14 + 14i along c. Its lower end is set by the positive ε₁, and just beyond it ε is 14 + 14i along c. Its upper end is set by the negative ε₁, and just beyond it ε is −32 + 33i across c.", "The remaining notes are on the crystal's structure and ground state.", "The crystal's strongest bonds, judged by their lengths, formed layers before its relaxation, and now form a three-dimensional network.", "The crystal lies 24 meV per atom above another structure of this formula, one built by analogy with a form of BaPtGa, in space group P2_13."]}, "run_times": {"this_property": ["r²SCAN+rVV10 single point with independent-particle optics (6 atoms, 384 k-points, 64 empty bands, k·p interpolation between the k-points): 11 min on 4 vCPUs (AMD EPYC)."]}}